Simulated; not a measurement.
{"formula": "ScZn2Al", "space_group": "Amm2", "property": "Bader charges", "method": {"name": "r²SCAN, with Bader's analysis of the density", "program": "our DFT code", "known_error": "In our tests on over 100 crystals, our DFT code's and VASP's mean charges of an element differed by 0.01 e in the median, and by about 0.3 e at most, in perchlorates, where our DFT code's match a calculation with all the electrons."}, "notes": ["Sites are numbered by element in the order of the structure's list, and are given only where an element's atoms differ by 0.05 e or more.", "A Bader charge is not an oxidation state: in a salt it's usually smaller, and in an alloy it also counts how the atoms share the space.", "Our own script averages the atoms' charges, and gives any maximum of the density on a bond between two like atoms of a non-metal or metalloid to those atoms.", "Electrons between the atoms, as in an electride, count as an atom's unless the density has a maximum there."], "values": {"mean_charges_e": {"Sc": 1.4, "Zn": -0.67, "Al": -0.06}, "charges_of_unlike_sites_e": {"Zn1": -0.78, "Zn2": -0.65, "Zn3": -0.63}, "mean_basin_volumes_Å3": {"Sc": 11.5, "Zn": 18.5, "Al": 17.2}}, "structure": {"cell": {"a": 4.425, "b": 5.864, "c": 10.119}, "sites": [["Sc", "2a", 0, 0, 0], ["Sc", "2b", 0.5, 0, 0.3382], ["Zn", "2a", 0, 0, 0.5065], ["Zn", "2b", 0.5, 0, 0.8301], ["Zn", "4d", 0, 0.2424, 0.7487], ["Al", "4e", 0.5, 0.2394, 0.5926]], "relaxed_in": "r²SCAN", "starting_structure": "a calculated one from the Open Quantum Materials Database"}, "ground_state": {"method": "r²SCAN", "program": "our DFT code", "energy_above_hull_meV_per_atom": 48, "magnetic_order": "none"}, "run_times": {"this_property": ["Our DFT code, r²SCAN single point with Bader charges (8 atoms, 756 k-points): 75 s on 4 vCPUs (Intel Xeon)."]}}